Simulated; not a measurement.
{"material": "ZrO2 with Y on 6.25% of the cation sites and compensating vacancies on 1.56% of the O sites, as a (001) film at -2% biaxial strain", "series": ["Fluorite oxides with 2 Y on cation sites and 1 anion vacancy, in a cell of 32 formula units, as a (001) film at -2% strain: the host changes", "ZrO2 with 2 X on cation sites and 1 anion vacancy, in a cell of 32 formula units, as a (001) film at -2% strain: the element X changes", "ZrO2 with 2 Y on cation sites and 1 anion vacancy, in a cell of 32 formula units, as a (001) film: the strain changes", "ZrO2 with 2n Y on cation sites and n anion vacancies, in a cell of 32 formula units, as a (001) film at -2% strain: the number n changes"], "method": "Plane-wave PAW DFT in our DFT code, with static nuclei, in a neutral periodic cell of 32 formula units, Zr30Y2O63. Structures were searched with the learned potential PET-MAD, which also proposed the steps, and relaxed on r²SCAN+rVV10's forces at the k-point (¼, ¼, ¼). Values in r²SCAN, PBEsol and LDA are each relaxed again in that functional, on its own lattice, and HSE06's are single points on the r²SCAN+rVV10 structures. Energies, gaps and charges are taken on four k-points that include Γ, after a search for lower electronic states, which also tries spin in the main method, and in the others if the gap is narrow. A gap is between the last filled and the first empty level there, a defect's included. The smooth cutoff is centred at 570 eV, or 510 eV in HSE06. The film is a bulk cell with no surfaces, whose plane is held at this strain from the same composition's stress-free polar phase (positive is tensile). It can stretch and shear out of that plane. The polar phase's long axis is a, its polar and spacer layers alternate along b, and its polar axis is c. Space groups are those of the pure oxides. Each phase was tested for a plateau by relaxing its atoms further, towards 0.001 eV/Å, and then its cell if they moved, and any fall of over 0.5 meV per formula unit was kept. The cations are in one fixed quasi-random arrangement. Coordinations are Hoppe's effective ones, with their weighted bond lengths. PET-MAD tried each compensating vacancy or guest anion on each site in turn, separately in each stress-free phase. The search for the tetragonal phase leans against forms in which Hf and Zr lose their eighth bond, and of two searches for a sevenfold phase, one that keeps it whole is preferred to one that half collapses. Each rival phase is clamped to the same plane, in the lowest of the orientations that fit it best. The polar phase has the film's named orientation, and is listed again in its own lowest one, which is the fair match for its rivals. Lattices are in the first one's axes. The orientations that are tried follow the pure phase's shape and symmetry, so with dopants or vacancies an untried one can lie lower. The other methods keep the main one's orientations, which needn't be their lowest, as the functionals differ in how far they favour a denser one. A phase that wasn't found may last in an orientation that fits less well. Two cells' levels are lined up by the mean electrostatic potential at their O atoms. There is no vibrational, surface or interface energy.", "known_errors": ["The checks against measurements give mean differences, for r²SCAN+rVV10 unless another method is named. Our marks were set beforehand. A value's is in brackets, and changes between compositions or stresses have to be within 50% of their size, with 80% going the right way.", "The polar phase's lattice constants, against measured ones of HfO2 with Ce, Y or Zr and of ZrO2: 0.6% off on 16 values (mark 1%). This met our marks.", "The HSE06 gap, against a film of Hf0.5Zr0.5O2: 6% too high on 1 value (mark 10%). This met our marks.", "The tetragonal phase's energy over the monoclinic's at 0 K, against the heats of that change in hot HfO2 and ZrO2: 28% too high on 2 values (mark 30%); the change is 98% off. This missed our marks.", "Whether the dopants with which one lab found a high remanent polarisation (Y, La, Sr, Ba, Nd, Sm and Er) favour polar over monoclinic HfO2, at 6.25%, more than those with a low one (Al, Ga, In, Mg, Co and Ni): 42 of 42 pairs go the right way. This met our marks. The order within either group wasn't tested.", "Which way HfO2's phases move with more Y, Sr, Ba, Mg or Ce, against experiment: 5 of 6 go the right way. This met our marks. The wrong one is Mg's.", "Other dopants weren't checked, nor the effects of vacancies or strain.", "VASP's r²SCAN+rVV10 differs by 6% on 23 energies (of 36 meV per formula unit on average).", "In undoped crystals, on 33 energies (of 47 meV per formula unit on average), the differences from the RPA are 6% for r²SCAN+rVV10, 33% for r²SCAN, 13% for PBEsol, 35% for LDA and 50% for HSE06.", "A doped cell's stress-free phases are searched twice, the second time harder. So a lower form may remain.", "Another quasi-random arrangement of the dopants changed 84 energies between phases by 24% on average, and 28 meV per formula unit at most."], "energy_over_the_polar_phase_meV_per_formula_unit": {"monoclinic (P2₁/c)": {"r²SCAN+rVV10": -10.1, "r²SCAN": -26.0, "PBEsol": -26.4, "LDA": -11.0, "HSE06": -35.3, "methods_agree_on_the_sign": "yes"}, "antipolar orthorhombic (Pbca)": {"r²SCAN+rVV10": -39.2, "r²SCAN": -34.4, "PBEsol": -35.8, "LDA": -39.4, "HSE06": -29.5, "methods_agree_on_the_sign": "yes"}, "tetragonal (P4₂/nmc)": {"r²SCAN+rVV10": -14.3, "r²SCAN": -6.6, "PBEsol": -14.9, "LDA": -38.1, "HSE06": -7.3, "methods_agree_on_the_sign": "yes"}, "best-oriented polar": {"r²SCAN+rVV10": -24.4, "r²SCAN": -23.3, "PBEsol": -23.6, "LDA": -25.2, "HSE06": -21.3, "methods_agree_on_the_sign": "yes"}}, "lowest_of_these": {"r²SCAN+rVV10": "antipolar", "r²SCAN": "antipolar", "PBEsol": "antipolar", "LDA": "antipolar or tetragonal (within 2 meV)", "HSE06": "monoclinic"}, "changes": {"from": "ZrO2 with Y on 6.25% of the cation sites and compensating vacancies on 1.56% of the O sites, as a (001) film at 0% biaxial strain", "the monoclinic (P2₁/c) phase's energy over that of the polar phase in the film's named orientation, in meV per formula unit": {"r²SCAN+rVV10": 8.0, "r²SCAN": 6.5, "PBEsol": 9.2, "LDA": 11.4, "HSE06": 8.6, "methods_agree_on_the_sign": "yes"}, "the antipolar orthorhombic (Pbca) phase's energy over that of the polar phase in the film's named orientation, in meV per formula unit": {"r²SCAN+rVV10": -32.0, "r²SCAN": -31.2, "PBEsol": -30.7, "LDA": -32.0, "HSE06": -28.6, "methods_agree_on_the_sign": "yes"}, "the tetragonal (P4₂/nmc) phase's energy over that of the polar phase in the film's named orientation, in meV per formula unit": {"r²SCAN+rVV10": -22.4, "r²SCAN": -19.1, "PBEsol": -24.5, "LDA": -33.5, "HSE06": -22.3, "methods_agree_on_the_sign": "yes"}, "the best-oriented polar phase's energy over that of the polar phase in the film's named orientation, in meV per formula unit": {"r²SCAN+rVV10": -24.4, "r²SCAN": -23.3, "PBEsol": -23.6, "LDA": -25.2, "HSE06": -21.3, "methods_agree_on_the_sign": "yes"}, "the polar phase's gap, in eV": {"r²SCAN+rVV10": 0.02, "r²SCAN": 0.01, "PBEsol": 0.0, "LDA": 0.0, "HSE06": 0.01, "methods_agree_on_the_sign": "too close to tell"}, "the polar phase's last filled and first empty levels, in eV": {"HSE06": [0.04, 0.06]}}, "phases": {"polar orthorhombic (Pca2₁)": {"search": "PET-MAD relaxed 17 starts, of which 17 kept this phase, and r²SCAN+rVV10 refined 1.", "r²SCAN+rVV10": {"a_b_c_A": [5.175, 4.975, 5.182], "angles_deg": [89.7, 89.9, 90.0], "volume_per_cation_site_A3": 33.35, "by_element": {"Y": {"coordination": 6.4, "bond_A": 2.244, "bader_charge_e": 2.23}, "Zr": {"coordination": 6.7, "bond_A": 2.129, "bader_charge_e": 2.68}, "O": {"coordination": 3.4, "bond_A": 2.132, "bader_charge_e": -1.35}}, "mean_anion_shifts_from_fluorite_A": {"tetragonal_along_a": 0.332, "polar_along_c": 0.282, "antipolar_along_c": 0.277}, "mean_stress_in_the_plane_GPa": -9.4, "rms_shift_from_the_pure_phase_A": 0.1}, "r²SCAN": {"a_b_c_A": [5.19, 4.986, 5.194], "angles_deg": [89.7, 89.9, 90.0]}, "PBEsol": {"a_b_c_A": [5.16, 4.964, 5.171], "angles_deg": [89.7, 89.9, 90.0]}, "LDA": {"a_b_c_A": [5.116, 4.931, 5.135], "angles_deg": [89.7, 89.9, 90.0]}, "gap_eV": {"r²SCAN+rVV10": 3.75, "r²SCAN": 3.81, "PBEsol": 3.34, "LDA": 3.32, "HSE06": 4.85}, "lowest_sites_found": [{"what": "anion vacancy", "bonded_sites": ["Y", "Zr", "Zr"], "nearest_dopant_A": 2.0}]}, "monoclinic (P2₁/c)": {"search": "PET-MAD relaxed 20 starts, of which 20 kept this phase, and r²SCAN+rVV10 refined 4.", "r²SCAN+rVV10": {"a_b_c_A": [5.175, 4.975, 5.396], "angles_deg": [97.7, 90.1, 90.0], "volume_per_cation_site_A3": 34.42, "by_element": {"Y": {"coordination": 6.7, "bond_A": 2.247, "bader_charge_e": 2.23}, "Zr": {"coordination": 6.5, "bond_A": 2.119, "bader_charge_e": 2.67}, "O": {"coordination": 3.4, "bond_A": 2.124, "bader_charge_e": -1.34}}, "mean_stress_in_the_plane_GPa": -9.6}, "r²SCAN": {"a_b_c_A": [5.19, 4.986, 5.43], "angles_deg": [97.9, 90.1, 90.0]}, "PBEsol": {"a_b_c_A": [5.16, 4.964, 5.402], "angles_deg": [98.1, 90.1, 90.0]}, "LDA": {"a_b_c_A": [5.116, 4.931, 5.352], "angles_deg": [98.1, 90.0, 90.0]}, "gap_eV": {"r²SCAN+rVV10": 4.06, "r²SCAN": 4.11, "PBEsol": 3.62, "LDA": 3.57, "HSE06": 5.18}, "last_filled_and_first_empty_levels'_shifts_from_the_polar_phase_eV": {"HSE06": [-0.14, 0.19]}, "lowest_sites_found": [{"what": "anion vacancy", "bonded_sites": ["Zr", "Zr", "Zr"], "nearest_dopant_A": 3.5}]}, "antipolar orthorhombic (Pbca)": {"search": "PET-MAD relaxed 18 starts, of which 18 kept this phase, and r²SCAN+rVV10 refined 1.", "r²SCAN+rVV10": {"a_b_c_A": [5.175, 4.975, 5.283], "angles_deg": [90.3, 90.0, 90.0], "volume_per_cation_site_A3": 34.0, "by_element": {"Y": {"coordination": 6.4, "bond_A": 2.258, "bader_charge_e": 2.23}, "Zr": {"coordination": 6.7, "bond_A": 2.147, "bader_charge_e": 2.68}, "O": {"coordination": 3.4, "bond_A": 2.149, "bader_charge_e": -1.35}}, "mean_stress_in_the_plane_GPa": -0.1}, "r²SCAN": {"a_b_c_A": [5.19, 4.986, 5.293], "angles_deg": [90.3, 90.0, 90.0]}, "PBEsol": {"a_b_c_A": [5.16, 4.964, 5.27], "angles_deg": [90.3, 90.0, 90.0]}, "LDA": {"a_b_c_A": [5.116, 4.931, 5.232], "angles_deg": [90.3, 90.0, 90.0]}, "gap_eV": {"r²SCAN+rVV10": 3.84, "r²SCAN": 3.93, "PBEsol": 3.45, "LDA": 3.4, "HSE06": 4.95}, "last_filled_and_first_empty_levels'_shifts_from_the_polar_phase_eV": {"HSE06": [-0.16, -0.05]}, "lowest_sites_found": [{"what": "anion vacancy", "bonded_sites": ["Y", "Zr", "Zr"], "nearest_dopant_A": 2.0}]}, "tetragonal (P4₂/nmc)": {"search": "PET-MAD relaxed 18 starts, of which 18 kept this phase, and r²SCAN+rVV10 refined 2.", "r²SCAN+rVV10": {"a_b_c_A": [5.175, 4.975, 5.139], "angles_deg": [90.3, 90.0, 90.0], "volume_per_cation_site_A3": 33.07, "by_element": {"Y": {"coordination": 7.8, "bond_A": 2.302, "bader_charge_e": 2.26}, "Zr": {"coordination": 6.9, "bond_A": 2.15, "bader_charge_e": 2.69}, "O": {"coordination": 3.5, "bond_A": 2.159, "bader_charge_e": -1.35}}, "mean_stress_in_the_plane_GPa": -6.4, "rms_shift_from_the_pure_phase_A": 0.12, "share_of_Hf_and_Zr_with_eight_bonds_of_those_that_vacancies_allow": 0.99}, "r²SCAN": {"a_b_c_A": [5.19, 4.986, 5.151], "angles_deg": [90.3, 90.0, 90.0]}, "PBEsol": {"a_b_c_A": [5.16, 4.964, 5.124], "angles_deg": [90.3, 90.0, 90.0]}, "LDA": {"a_b_c_A": [5.116, 4.931, 5.081], "angles_deg": [90.3, 90.0, 90.0]}, "gap_eV": {"r²SCAN+rVV10": 4.46, "r²SCAN": 4.49, "PBEsol": 3.9, "LDA": 3.87, "HSE06": 5.59}, "last_filled_and_first_empty_levels'_shifts_from_the_polar_phase_eV": {"HSE06": [-0.07, 0.67]}, "lowest_sites_found": [{"what": "anion vacancy", "bonded_sites": ["Zr", "Zr", "Zr", "Zr"], "nearest_dopant_A": 4.0}]}, "best-oriented polar": {"search": "PET-MAD relaxed 18 starts, of which 18 kept this phase, and r²SCAN+rVV10 refined 1.", "r²SCAN+rVV10": {"a_b_c_A": [5.175, 4.975, 5.304], "angles_deg": [90.1, 89.9, 90.0], "volume_per_cation_site_A3": 34.14, "by_element": {"Y": {"coordination": 6.3, "bond_A": 2.258, "bader_charge_e": 2.24}, "Zr": {"coordination": 6.6, "bond_A": 2.141, "bader_charge_e": 2.68}, "O": {"coordination": 3.4, "bond_A": 2.145, "bader_charge_e": -1.35}}, "mean_stress_in_the_plane_GPa": -1.3}, "r²SCAN": {"a_b_c_A": [5.19, 4.986, 5.319], "angles_deg": [90.2, 89.9, 90.0]}, "PBEsol": {"a_b_c_A": [5.16, 4.964, 5.29], "angles_deg": [90.2, 89.9, 90.0]}, "LDA": {"a_b_c_A": [5.116, 4.931, 5.247], "angles_deg": [90.2, 89.9, 90.0]}, "gap_eV": {"r²SCAN+rVV10": 3.76, "r²SCAN": 3.83, "PBEsol": 3.37, "LDA": 3.34, "HSE06": 4.87}, "last_filled_and_first_empty_levels'_shifts_from_the_polar_phase_eV": {"HSE06": [-0.07, -0.05]}}, "non-polar orthorhombic (Pbcn)": {"not_found": "It wasn't found without stress, so it wasn't tried as a film."}}, "r²SCAN+rVV10_structure_of_the_polar_phase": {"cell_A": [[10.35, 0.0, 0.0], [0.0, 9.95, 0.0], [0.012, 0.059, 10.364]], "fractional_positions": {"Y": "0.0125 0.0048 0.0044; 0.2363 0.5113 0.2597", "Zr": "0.0156 0.0100 0.4979; 0.9827 0.2432 0.2493; 0.9816 0.2406 0.7500; 0.0165 0.5097 0.0004; 0.0138 0.5108 0.5030; 0.9850 0.7404 0.2496; 0.9825 0.7397 0.7496; 0.2364 0.0146 0.2530; 0.2317 0.0067 0.7464; 0.2594 0.2326 0.9832; 0.2648 0.2402 0.5028; 0.2332 0.5095 0.7487; 0.2651 0.7408 0.9974; 0.2649 0.7447 0.5021; 0.5151 0.0083 0.0039; 0.5166 0.0064 0.5036; 0.5022 0.2368 0.2595; 0.4860 0.2405 0.7516; 0.5135 0.5110 0.9959; 0.5127 0.5129 0.4964; 0.4833 0.7437 0.2476; 0.4839 0.7407 0.7493; 0.7403 0.0070 0.2502; 0.7346 0.0084 0.7522; 0.7654 0.2421 0.9997; 0.7677 0.2416 0.5019; 0.7316 0.5123 0.2485; 0.7321 0.5093 0.7475; 0.7672 0.7378 0.9954; 0.7658 0.7417 0.4995", "O": "0.1401 0.1529 0.1272; 0.1198 0.1529 0.3752; 0.1292 0.1469 0.6232; 0.1215 0.1486 0.8672; 0.0717 0.4052 0.1762; 0.1788 0.4118 0.4496; 0.0620 0.4142 0.6890; 0.1883 0.4131 0.9371; 0.1267 0.6557 0.1228; 0.1169 0.6496 0.3788; 0.1315 0.6468 0.6259; 0.1178 0.6427 0.8735; 0.0686 0.9163 0.2025; 0.1891 0.9194 0.4371; 0.0649 0.9099 0.6777; 0.1881 0.9061 0.9212; 0.3827 0.1394 0.1287; 0.3735 0.1089 0.3771; 0.3831 0.1064 0.6257; 0.3689 0.0983 0.8744; 0.4152 0.3557 0.4027; 0.3153 0.3372 0.6829; 0.4294 0.3401 0.9306; 0.3828 0.6071 0.1230; 0.3720 0.6181 0.3805; 0.3804 0.6033 0.6256; 0.3678 0.6051 0.8730; 0.3212 0.8523 0.1711; 0.4338 0.8457 0.4272; 0.3183 0.8396 0.6787; 0.4387 0.8378 0.9312; 0.6370 0.1445 0.1284; 0.6227 0.1429 0.3810; 0.6332 0.1465 0.6288; 0.6143 0.1452 0.8795; 0.5515 0.4107 0.1751; 0.6725 0.4040 0.4225; 0.5639 0.4088 0.6736; 0.6800 0.4093 0.9263; 0.6304 0.6466 0.1243; 0.6176 0.6473 0.3739; 0.6291 0.6455 0.6224; 0.6190 0.6463 0.8723; 0.5659 0.9168 0.1853; 0.6854 0.9105 0.4311; 0.5655 0.9111 0.6818; 0.6828 0.9128 0.9349; 0.8795 0.1122 0.1318; 0.8690 0.1051 0.3780; 0.8817 0.1037 0.6252; 0.8619 0.1102 0.8725; 0.8118 0.3444 0.1808; 0.9299 0.3430 0.4292; 0.8151 0.3411 0.6775; 0.9357 0.3374 0.9337; 0.8801 0.6032 0.1242; 0.8655 0.6041 0.3736; 0.8791 0.6047 0.6249; 0.8669 0.5961 0.8732; 0.8199 0.8418 0.1737; 0.9343 0.8384 0.4325; 0.8130 0.8386 0.6800; 0.9288 0.8292 0.9217"}}, "run_times": ["one phase's search with PET-MAD, and its r²SCAN+rVV10 relaxations in our DFT code, 5 runs (95 atoms): 616 to 1,074 s each on 4 vCPUs (AMD EPYC).", "one phase's search with PET-MAD, and its r²SCAN+rVV10 relaxations in our DFT code, 5 runs (95 atoms): 674 to 1,140 s each on 8 vCPUs (AMD EPYC).", "tighter r²SCAN+rVV10 relaxations of the phases in our DFT code, 6 runs (95 atoms): 59 to 178 s each on 8 vCPUs (AMD EPYC, Intel Xeon).", "one phase's r²SCAN+rVV10 relaxations in our DFT code as a clamped film, with starts and steps from PET-MAD, 5 runs (95 atoms): 132 to 556 s each on 8 vCPUs (AMD EPYC).", "r²SCAN+rVV10 single points in our DFT code, with a search for lower electronic states and Bader charges (95 atoms): 4,182 s on 8 vCPUs (Intel Xeon).", "the phases, bands and saddle relaxed again in r²SCAN, in our DFT code, with steps from PET-MAD (95 atoms): 1,336 s on 8 vCPUs (AMD EPYC).", "tighter r²SCAN relaxations of the phases in our DFT code (95 atoms): 460 s on 8 vCPUs (Intel Xeon).", "r²SCAN single points in our DFT code, with a search for lower electronic states (95 atoms): 668 s on 8 vCPUs (AMD EPYC).", "the phases, bands and saddle relaxed again in PBEsol, in our DFT code, with steps from PET-MAD (95 atoms): 2,237 s on 8 vCPUs (Intel Xeon).", "tighter PBEsol relaxations of the phases in our DFT code (95 atoms): 242 s on 8 vCPUs (Intel Xeon).", "PBEsol single points in our DFT code, with a search for lower electronic states (95 atoms): 183 s on 8 vCPUs (Intel Xeon).", "the phases, bands and saddle relaxed again in LDA, in our DFT code, with steps from PET-MAD (95 atoms): 1,251 s on 8 vCPUs (Intel Xeon).", "tighter LDA relaxations of the phases in our DFT code (95 atoms): 483 s on 8 vCPUs (Intel Xeon).", "LDA single points in our DFT code, with a search for lower electronic states (95 atoms): 233 s on 8 vCPUs (Intel Xeon).", "HSE06 single points in our DFT code, with a search for lower electronic states (95 atoms): 2,271 s on 16 vCPUs (Intel Xeon)."]}